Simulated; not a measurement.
{"formula": "CrMoF6", "space_group": "R-3", "property": "surface energy and band edges", "of": {"face": "(0 1 -1 2)", "termination": "F, with 2 F at 1.43 Å beneath it as cut"}, "method": {"name": "r²SCAN+U (U = 1 eV on Cr and 2.7 eV on Mo) on a slab, with HSE06 for the band edges that are marked so", "program": "dft", "known_error": "Magnets with a gap are untested, and on ten faces of other crystals ionisation energies were on average 0.8 eV too low in r²SCAN and 0.4 eV off in HSE06, and up to 1.7 and 1.1 too low. No slab in those tests had a U."}, "notes": ["The slab was started in the crystal's magnetic order, and no other was tried at the face.", "The band edges are the crystal's own, and leave out the face's states in the gap.", "The moments are sizes, for each element's outermost atoms, however deep those lie. Each is within a sphere whose radius is about 0.4 of its atom's shortest bond, so a change in that bond at the face changes the value by that alone.", "The cut isn't flat, but goes round some atoms.", "The cut breaks 7.2 Cr–F (1.91 Å) bonds per nm², for the two new faces together.", "With a U, the d or f electrons at a face may have several states, and no other was sought.", "The slab is bare and stoichiometric. A learned potential (PET-OMat) chose its cut and starting positions, from which r²SCAN+U relaxed it, with its middle held. A reconstruction may have been missed.", "The remaining notes are on the crystal's structure and ground state.", "The gap in r²SCAN+U may be too narrow, but a U on Mo or W can also open a gap in a crystal that is really a metal.", "r²SCAN+U can choose the wrong magnetic order, or give one to a crystal that really has none."], "values": {"surface_energy_J_per_m2": 0.98, "ionisation_energy_eV": 8.57, "electron_affinity_eV": 5.5, "ionisation_energy_hse06_eV": 8.28, "electron_affinity_hse06_eV": 5.08, "gap_at_face_eV": 1.14, "filled_surface_states_above_valence_top_eV": 1.01, "empty_surface_states_below_conduction_bottom_eV": 0.91, "tensile_surface_stress_averaged_over_directions_N_per_m": 0.0, "outer_atoms_move_out_from_slab_middle_A": {"F": -0.1}, "moment_within_spheres_of_topmost_atoms_μB": {"Cr": 2.31, "Mo": 1.52}, "their_moment_within_spheres_in_the_crystal_μB": {"Cr": 2.38, "Mo": 1.75}}, "structure": {"cell": {"a": 5.067, "c": 13.883}, "sites": [["Cr", "3a", 0, 0, 0], ["Mo", "3b", 0, 0, 0.5], ["F", "18f", 0.0156, 0.3725, 0.7467]], "relaxed_in": "r²SCAN+U (U = 1 eV on Cr and 2.7 eV on Mo)", "starting_structure": "a calculated one from the Materials Project", "slab": {"atoms": 40, "thickness_A": 18.5, "surface_cell": {"a": 5.07, "b": 5.47, "gamma": 90.0}}}, "ground_state": {"method": "r²SCAN+U", "program": "dft", "energy_above_hull_meV_per_atom": 0, "magnetic_order": "ferrimagnetic"}, "notes_on_the_results": {"notes": ["Another cut of this face gives 0.93 J/m².", "The remaining notes are on the crystal's structure and ground state.", "The crystal's relaxation began in space group P-1 with 8 atoms in the primitive cell, and ended within 0.03 Å of the higher symmetry of space group R-3."]}, "run_times": {"this_property": ["The learned potential PET-OMat, first guess at the structure, which DFT may not use (8 atoms): 9 s on 4 vCPUs (AMD EPYC).", "The learned potential PET-OMat, screening and relaxations of candidate slabs, 3 runs (at most 96 atoms): from 77 s (1 face) to 8.2 min (14 faces) on 16 vCPUs (AMD EPYC), summing to 11 min.", "r²SCAN+U relaxation in a fixed cell, 8 runs (spin-polarised, cell with vacuum): from 12 s (24 atoms, 12 k-points, 5 steps) to 1.8 min (32 atoms, 12 k-points, 6 steps) on 16 vCPUs, summing to 7.0 min.", "r²SCAN+U single point, 14 runs (spin-polarised): from 6 s (24 atoms, 9 k-points, cell with vacuum) to 1.7 min (40 atoms, 24 k-points, cell with vacuum) on 16 vCPUs, summing to 8.9 min.", "r²SCAN+U single point, 2 runs (8 atoms, spin-polarised): 15 s (108 k-points) and 16 s (112 k-points) on 4 vCPUs (Intel Xeon).", "r²SCAN+U single point with band energies, 4 runs (spin-polarised, cell with vacuum): from 41 s (40 atoms, 16 k-points, bands at 38 k-points) to 3.3 min (56 atoms, 24 k-points, bands at 29 k-points) on 16 vCPUs, summing to 7.1 min.", "r²SCAN+U single point with band energies, 2 runs (8 atoms, bands at 1 k-point, spin-polarised): 9 s (4×4×4 k-mesh) and 12 s (60 k-points) on 4 vCPUs (Intel Xeon).", "HSE06 single point with band energies (8 atoms, 60 k-points, bands at 4 k-points, spin-polarised): 16 s on 16 vCPUs (AMD EPYC).", "PBEsol+U single point (8 atoms, 3×3×3 k-mesh, spin-polarised): 7 s on 4 vCPUs (AMD EPYC).", "HSE06 single point (8 atoms, 60 k-points, spin-polarised): 67 s on 16 vCPUs (AMD EPYC).", "HSE06 single point, 4 runs (spin-polarised, cell with vacuum): from 63 s (24 atoms, 9 k-points) to 3.0 min (40 atoms, 9 k-points) on 16 vCPUs, summing to 7.1 min.", "Together these used 11 vCPU-hours.", "These runs were for 4 cuts of its faces together."]}}